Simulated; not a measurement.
{"formula": "C22H20Mn2N4O12P2", "space_group": "P-1", "property": "magnetic ordering temperature, exchange couplings and magnons", "method": {"name": "r²SCAN+rVV10 fit to collinear orders' energies, with a classical Monte Carlo", "program": "The DFT code and UppASD 6.0.2", "known_error": "On insulators in our tests, it came within a quarter of the measured ordering temperature for 8 of 17, and was mostly too high."}, "notes": ["The couplings are from the energies of collinear orders, with the relaxed crystal held. 18 runs were made, in cells of up to 124 atoms. The k-meshes have 8 to 18 points.", "The Curie–Weiss temperature is much rougher than an ordering temperature, and can have the wrong sign where couplings compete.", "A coupling's neighbours are the number of such pairs that an atom of its first site has, on average.", "With the same couplings, quantum spins S would have mean-field and Curie–Weiss temperatures (S + 1)/S times as large as these classical ones.", "For Cr, Mn, Fe and Ni, r²SCAN's couplings are about 1.2 to 2.2 times too strong (judging by Alaei et al., arXiv:2504.15764). Classical spins order too low, which partly hides that in the temperature.", "The remaining notes are on the crystal's structure and ground state.", "Without a U, the gap in r²SCAN+rVV10 of a compound with moments on an open d shell can be several times too narrow.", "r²SCAN+rVV10 can choose the wrong magnetic order, or give one to a crystal that really has none."], "caution": "Some of these results are doubtful; see the notes after them.", "structure": {"cell": {"a": 7.841, "b": 9.284, "c": 9.383, "alpha": 94.81, "beta": 99.55, "gamma": 107.52}, "sites": [["N", "2i", 0.0543, 0.2947, 0.1304], ["N", "2i", 0.2188, 0.9338, 0.8105], ["H", "2i", 0.0874, 0.3701, 0.736], ["H", "2i", 0.1424, 0.8621, 0.2171], ["H", "2i", 0.2475, 0.7697, 0.4306], ["H", "2i", 0.2643, 0.4957, 0.2007], ["H", "2i", 0.2737, 0.0684, 0.1663], ["H", "2i", 0.2968, 0.5516, 0.9479], ["H", "2i", 0.3628, 0.04, 0.6626], ["H", "2i", 0.4141, 0.3819, 0.4006], ["H", "2i", 0.4464, 0.734, 0.1623], ["H", "2i", 0.5052, 0.2785, 0.101], ["Mn", "2i", 0.0027, 0.2577, 0.3499], ["C", "2i", 0.0495, 0.7814, 0.1272], ["C", "2i", 0.0586, 0.8052, 0.9837], ["C", "2i", 0.0704, 0.9839, 0.457], ["C", "2i", 0.0795, 0.3474, 0.8465], ["C", "2i", 0.1784, 0.4189, 0.1046], ["C", "2i", 0.1952, 0.9392, 0.9493], ["C", "2i", 0.1959, 0.4493, 0.9647], ["C", "2i", 0.2965, 0.0633, 0.0555], ["C", "2i", 0.3454, 0.0499, 0.7749], ["C", "2i", 0.4269, 0.1832, 0.0172], ["C", "2i", 0.4528, 0.1766, 0.8742], ["P", "2i", 0.2928, 0.584, 0.5393], ["O", "2i", 0.1063, 0.862, 0.4759], ["O", "2i", 0.1365, 0.0781, 0.378], ["O", "2i", 0.1583, 0.6047, 0.629], ["O", "2i", 0.253, 0.4229, 0.4621], ["O", "2i", 0.308, 0.6918, 0.4158], ["O", "2i", 0.4852, 0.6353, 0.6446]], "relaxed_in": "r²SCAN+rVV10", "starting_structure": "a measured one from the Crystallography Open Database"}, "values": {"neel_temperature_K": 0.54, "mean_field_temperature_K": 14, "curie_weiss_temperature_K": -14, "model_keeps_the_order": true, "magnon_bandwidth_meV": 0.84, "fastest_magnon_speed_km_per_s": 0.57, "mean_spins_with_what_they_induce_μB": {"Mn": 5.0}, "chief_couplings": [{"pair": "Mn–Mn", "distance_Å": 5.12, "neighbours": 1, "spins": "opposed", "J_meV": -0.31}, {"pair": "Mn–Mn", "distance_Å": 5.75, "neighbours": 1, "spins": "opposed", "J_meV": -3.35}, {"pair": "Mn–Mn", "distance_Å": 7.84, "neighbours": 2, "spins": "parallel", "J_meV": 0.0}, {"pair": "Mn–Mn", "distance_Å": 8.94, "neighbours": 1, "spins": "opposed", "J_meV": -0.01}]}, "ground_state": {"method": "r²SCAN+rVV10", "program": "dft", "energy_above_hull_meV_per_atom": 183, "magnetic_order": "antiferromagnetic"}, "notes_on_the_results": {"notes": ["They are fitted to E = −Σ J e·e over pairs of unit vectors, so a positive J favours parallel spins. There are 7 couplings, out to 8.9 Å, which take in those of longer bonds. Of the couplings, 3 are too small to tell from none, and taken as none. The fit misses the energies by 0.00 meV per spin, where those energies span 3.7 meV per spin.", "All of one atom's couplings add up to: Mn +3.67 meV. In such a sum each counts as positive where it favours this order. In the model, parallel spins lie 3.7 meV per spin above this order, with the structure held.", "In the model this order is stable against every small turn, so no spiral, canting or other order lies lower.", "In one direction its order has next to no stiffness, since its layers or chains are hardly coupled or since couplings cancel, and a lone layer or chain of such spins never quite orders. So the Monte Carlo's figure is only an estimate: the temperature at which the order spreads across the finite sample that was simulated, or across one of its layers. Whether and where the real crystal orders would depend on its anisotropy and on quantum fluctuations, which are left out.", "The magnons are from linear spin-wave theory without anisotropy. The long waves' speed in the slowest direction couldn't be settled."]}, "run_times": {"this_property": ["r²SCAN+rVV10 single point, 18 runs (spin-polarised): from 20 s (62 atoms, 18 k-points) to 39 s (124 atoms, 12 k-points) on 16 vCPUs (AMD EPYC), summing to 8.6 min.", "UppASD, classical Heisenberg Monte Carlo temperature scan with the model's ground state and spin waves, 2 runs (2 spins and 5 couplings per cell, supercells of some thousands of spins): 34 s to 3.8 min each on 16 vCPUs (AMD EPYC).", "Together these used 3.4 vCPU-hours."]}}